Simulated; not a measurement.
{"formula": "TiRhGe", "space_group": "P-62m", "property": "relaxed structure and formation energy", "method": {"name": "r²SCAN", "program": "dft", "known_error": "On alloys and other crystals with few anions or none in our tests, it missed measured formation enthalpies by 0.05 eV per atom and volumes by 1.5% on average. Its competing phases and elements may have used any of our builds. Put on one zero, their energies agreed within 0.13 meV per atom in nine of ten, but about one magnetic run in fifty ended in another state."}, "notes": ["A learned potential took the relaxation's first steps, and DFT finished it. No distortion of lower symmetry was looked for, except any that an order of spins or orbitals brings, so the crystal may be unstable against one.", "The hull is built from a list of measured and predicted phases of these elements, in the same method. Most of those were relaxed by a learned potential and then loosely by DFT, which in a few left the potential's cell as it was.", "In our tests the cohesive energies of 22 transition metals missed by 0.4 eV per atom on average, and a compound carries its elements' errors in proportion.", "The states at the Fermi level are averaged over about 0.1 eV.", "A label such as Ge1 counts that element's sites, in the structure's order.", "The formation energy is relative to ω-Ti (lower in r²SCAN than its usual form), fcc Rh and diamond Ge."], "values": {"formation_energy_eV_per_atom": -0.811, "energy_above_hull_meV_per_atom": 22, "cohesive_energy_eV_per_atom": 5.48, "band_gap_eV": 0.0, "states_at_fermi_level_per_eV_per_atom": 0.83, "unenhanced_sommerfeld_coefficient_mJ_per_K2_per_mol_of_atoms": 1.96, "density_g_per_cm3": 8.21, "volume_Å3_per_atom": 15.07, "magnetic_order": "none", "dimensions_of_bonding": 3, "is_polar": false, "nearest_neighbours_Å": {"Rh–Ge": 2.45, "Ti–Ge": 2.7}, "neighbours": {"Ti": "5 Ge (4 at 2.70 and 1 at 2.74 Å), 6 Rh (2 at 2.81 and 4 at 3.05 Å) and 4 Ti at 3.31 Å", "Rh": "4 Ge (2 at 2.45 and 2 at 2.49 Å), 2 Rh at 2.79 Å and 6 Ti (2 at 2.81 and 4 at 3.05 Å)", "Ge1": "6 Rh at 2.49 Å and 3 Ti at 2.74 Å", "Ge2": "3 Rh at 2.45 Å and 6 Ti at 2.70 Å"}, "shortest_distances_of_other_pairs_Å": {"Ge–Ge": 3.7}, "lowest_mixture_of_other_formulas": [{"formula": "Rh2TiGe", "space_group": "I4/mmm", "share_of_atoms": 0.593, "formation_energy_eV_per_atom": -0.831, "structure_is_from": "OQMD"}, {"formula": "Ti5Ge4", "space_group": "Pnma", "share_of_atoms": 0.333, "formation_energy_eV_per_atom": -0.737, "structure_is_from": "the Materials Project"}, {"formula": "RhGe", "space_group": "Pnma", "share_of_atoms": 0.074, "formation_energy_eV_per_atom": -0.558, "structure_is_from": "the Materials Project"}], "energy_above_that_mixture_meV_per_atom": -32}, "structure": {"cell": {"a": 6.415, "c": 3.805}, "sites": [["Ti", "3f", 0.4274, 0, 0], ["Rh", "3g", 0.7489, 0, 0.5], ["Ge", "1a", 0, 0, 0], ["Ge", "2d", "1/3", "2/3", 0.5]], "relaxed_in": "r²SCAN", "before_relaxation": {"source": "a calculated one from the Alexandria database", "space_group": "P-62m", "cell": {"a": 6.48, "c": 3.803}, "sites": [["Ti", "3f", 0.4245, 0, 0], ["Rh", "3g", 0.7485, 0, 0.5], ["Ge", "1a", 0, 0, 0], ["Ge", "2d", "1/3", "2/3", 0.5]]}}, "notes_on_the_results": {"notes": ["The crystal lies 22 meV per atom above another structure of this formula, one from the Materials Project in space group Ima2. That structure has a formation energy of −0.833 eV per atom and 14.9 Å³ per atom, and is listed with 18 atoms in its primitive cell. On its own mesh of k-points, that structure's gap is zero in r²SCAN. The Materials Project or the COD lists a sample in that space group.", "The relaxed crystal is itself among the listed phases, one built by analogy with a form of TiCoGe.", "No lower state came from starting with parallel or opposed spins."]}, "run_times": {"relaxation_and_ground_state": ["The learned potential PET-MAD, first guess at the structure, which DFT may not use (9 atoms): 13 s on 4 vCPUs (AMD EPYC).", "r²SCAN single point, 9 runs: from 18 s (9 atoms, 96 k-points, spin-polarised) to 85 s (18 atoms, 180 k-points, spin-polarised, light settings) on 4 vCPUs (Intel Xeon), summing to 5.5 min.", "r²SCAN single point, 3 runs (18 atoms, spin-polarised, light settings): from 18 s to 47 s (both of those: 180 k-points) on 16 vCPUs, summing to 1.8 min.", "r²SCAN relaxation (9 atoms, 360 k-points, 5 steps): 43 s on 4 vCPUs (Intel Xeon).", "r²SCAN single point with band energies (9 atoms, 360 k-points, bands at 144 k-points): 40 s on 4 vCPUs (Intel Xeon).", "Together these used 57 vCPU-minutes."]}}